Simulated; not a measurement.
{"formula": "Ba2CrSbO6", "space_group": "Fm-3m", "property": "quasiparticle band gap", "method": {"name": "G₀W₀ from r²SCAN, without phonons or spin–orbit coupling, but for the values that name the coupling", "program": "VASP 6.6.1", "known_error": "In our tests on 16 magnetic insulators of 3d metals, G₀W₀ from r²SCAN missed the measured gap, mostly an optical one, by 0.35 eV on average and by 1.1 at worst, and was usually too narrow."}, "notes": ["The d orbitals of Cr are filled as in the ground state, but neither r²SCAN nor G₀W₀ has a U.", "Whether the gap is direct is judged in the zone of the magnetic cell, which is twice as large as the crystal's primitive cell and folds its bands.", "Excitations within a partly filled d shell can absorb light far below this gap.", "VASP gives the quasiparticle levels, in the ground state's magnetic order, and our own scripts extrapolate them in k-points and basis and interpolate them between k-points.", "The remaining notes are on the crystal's structure and ground state.", "r²SCAN+U can choose the wrong magnetic order, or give one to a crystal that really has none."], "caution": "Some of these results are doubtful; see the notes after them.", "values": {"band_gap_eV": 2.66, "gap_type": "direct, or nearly so", "least_direct_gap_eV": 2.66, "numerical_error_eV": 0.17, "band_gap_with_spin_orbit_eV": 2.65, "band_gap_in_r²SCAN_eV": 1.24, "quasiparticle_weight_at_valence_top": 0.72, "quasiparticle_weight_at_conduction_bottom": 0.76}, "structure": {"cell": {"a": 8.066}, "sites": [["Ba", "8c", 0.25, 0.25, 0.25], ["Cr", "4a", 0, 0, 0], ["Sb", "4b", 0.5, 0.5, 0.5], ["O", "24e", 0.2523, 0, 0]], "relaxed_in": "r²SCAN+U (U = 1 eV on Cr)", "starting_structure": "a calculated one from the Alexandria database"}, "ground_state": {"method": "r²SCAN+U", "program": "our DFT code", "energy_above_hull_meV_per_atom": 0, "band_gap_eV": 1.6, "band_gap_with_spin_orbit_eV": 1.6, "magnetic_order": "antiferromagnetic"}, "notes_on_the_results": {"notes": ["Other k-points, in another valley or along a flat band, lie so near an edge in energy that whether the gap is direct is too close to tell.", "By their charge within the atoms' spheres, the states at the top are 57% Cr d and 31% O p, and those at the bottom 61% Cr d and 15% Sb s. In these runs r²SCAN's own gap is 1.24 eV. The electrons' permittivity ε∞, in the RPA on r²SCAN's orbitals, is 4.7 on the finest mesh, and 5.1 on the one before. The quasiparticles' weights Z are 0.72 at the top and 0.76 at the bottom.", "Convergence: meshes of 2 and 8 k-points, with the screening and the empty bands cut off at 100 eV, put the two edge states 2.81 eV apart. Extrapolating the mesh changes that by 0.00 eV, and extrapolating the basis by −0.16 eV. These steps are numerical, and only their sum is G₀W₀'s gap. The basis's effect was found on a coarse mesh, in the chemical cell with parallel spins, with cutoffs of up to 400 eV, and carried to these states by a fit on their orbitals. The gap's numerical error is about ±0.17 eV, mostly from the basis.", "With spin–orbit coupling and the spins along c, the gap is 2.65 eV. The shifts are those of like states in self-consistent r²SCAN+U, at the edges' k-points and others near them in energy. That run has a U of 4 eV, starts from the collinear filling of the d orbitals, and tries no other."]}, "run_times": {"this_property": ["VASP, G₀W₀@r²SCAN quasiparticle energies with ground states in r²SCAN+U and r²SCAN, 4 runs (spin-polarised): from 90 s (10 atoms, 4 k-points, 352 bands, 100 eV screening cutoff) to 27 min (20 atoms, 2×2×2 k-mesh, 688 bands, 100 eV screening cutoff) on 16 vCPUs (AMD EPYC), summing to 41 min.", "VASP, G₀W₀@r²SCAN quasiparticle energies with ground states in r²SCAN+U and r²SCAN (10 atoms, 4 k-points, 2,432 bands, 400 eV screening cutoff, spin-polarised): 30 min on 32 vCPUs (Intel Xeon).", "VASP, r²SCAN+U band energies with and without spin–orbit coupling, including ground states in r²SCAN+U and r²SCAN (20 atoms, 2 k-points, spin-polarised): 9.0 min on 16 vCPUs (AMD EPYC).", "Together these used 29 vCPU-hours."]}}